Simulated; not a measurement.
{"formula": "Ni2Cu3", "space_group": "R-3m", "property": "plasma frequency and Fermi velocity", "method": {"name": "r²SCAN", "program": "The DFT code and BoltzTraP2 26.3.1", "known_error": "In our tests on 28 metals, its plasma frequencies missed the measured ones by 13% in the median and were mostly too high, most of all in the magnets Fe and FeSn, at 1.7 and 2.6 times the measured."}, "notes": ["BoltzTraP2 interpolated the bands from 515 irreducible k-points. The sums over the Fermi surface are at 300 K, without spin–orbit coupling. The plasma frequency is Drude's, unscreened. All electrons are taken to have one mean free path λ, which isn't calculated. Correlations that make electrons heavier are left out.", "These are the figures of the magnetic order that is given, and can change much with that order."], "caution": "The crystal's structure or ground state is in some doubt; see the notes after the results.", "values": {"plasma_frequency_eV": 6.24, "rms_fermi_velocity_1e5_m_per_s": 5.57, "resistivity_times_mean_free_path_1e-16_ohm_m2": 7.51, "lowest_plasma_frequency_eV": 5.72, "highest_plasma_frequency_eV": 6.48, "resistivity_times_mean_free_path_along_best_axis_1e-16_ohm_m2": 6.71, "resistivity_times_mean_free_path_along_worst_axis_1e-16_ohm_m2": 9.88, "spin_polarisation_of_current_percent": 25}, "structure": {"cell": {"a": 2.489, "c": 30.677}, "sites": [["Ni", "6c", 0, 0, 0.3998], ["Cu", "3a", 0, 0, 0], ["Cu", "6c", 0, 0, 0.2006]], "relaxed_in": "r²SCAN", "starting_structure": "a calculated one from the Alexandria database"}, "ground_state": {"method": "r²SCAN", "program": "dft", "energy_above_hull_meV_per_atom": 29, "magnetic_order": "ferromagnetic", "kind_of_order_is_decided_in_this_method": false}, "notes_on_the_results": {"notes": ["The plasma frequency is 6.48 eV in the ab plane and 5.72 along c, with a root mean square of 6.24.", "The resistivity times λ is 6.71 × 10⁻¹⁶ Ω m² in the ab plane and 9.88 along c, with a harmonic mean of 7.51.", "The mean plasma frequency is 4.92 eV for the majority spin and 3.83 eV for the minority spin, which add in squares. In these sums the two spins have 0.19 and 0.34 states per eV and atom, with root-mean-square velocities of 7.36 and 4.26 × 10⁵ m/s. With one relaxation time, the current's spin polarisation is 25%, in favour of the majority spin.", "The remaining notes are on the crystal's structure and ground state.", "The magnetic order is undecided, since the lowest states are too close to rank with confidence. DFT often gives a metal weak moments that the real one lacks, so this one's may not be real."]}, "run_times": {"this_property": ["r²SCAN single point with band energies (5 atoms, 1,600 k-points, bands at 160 k-points, spin-polarised): 32 s on 4 vCPUs (AMD EPYC).", "r²SCAN single point with band energies, 2 runs (5 atoms, 1,600 k-points, spin-polarised): 13 s (bands at 320 k-points) and 16 s (bands at 515 k-points) on 16 vCPUs (AMD EPYC).", "BoltzTraP2, band interpolation and Boltzmann transport, 2 runs (5 atoms, 16 bands): 28 s (515 irreducible k-points) and 31 s (160 irreducible k-points) on 4 vCPUs (AMD EPYC).", "Together these used 14 vCPU-minutes."]}}